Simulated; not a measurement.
{"material": "amorphous In₄₉Ga₃₂Mg₁₂Zn₇ oxide", "nominal_atomic_percent": {"Ga": 13.31, "In": 20.37, "Mg": 4.99, "O": 58.42, "Zn": 2.91}, "how_its_cells_were_made": "The learned potential PET-MAD-S 1.6 cooled 6 melts of about 101 atoms (starting temperature 3200 to 3600 K) at 69 to 79 K/ps, with its pressure corrected to DFT's, to 45% of their starting temperature, and then to 300 K in a few ps. VASP, in r²SCAN+rVV10 without spin, then relaxed each glass's atoms and volume at 0 K. Springs kept the hot anions from pairing. So fast a quench leaves more disorder than a real glass has, and the composition may really crystallise or unmix.", "cell": "Number 2 of 6. One cell's values scatter about the glass's.", "atoms_in_the_cell": {"Ga": 14, "In": 20, "Mg": 5, "O": 59, "Zn": 3}, "structure": {"method": "A learned potential's quench, last relaxed in r²SCAN+rVV10 by our DFT code.", "cubic_cell_side_angstrom": 10.719, "positions_angstrom": {"Ga": [[6.04, 6.66, 7.43], [8.48, 1.07, 3.62], [1.56, 4.32, 6.64], [1.82, 3.65, 0.99], [3.17, 9.77, 5.58], [2.42, 8.52, 10.44], [9.54, 2.13, 6.86], [10.09, 9.21, 10.23], [1.34, 6.42, 4.6], [0.44, 0.45, 5.19], [9.51, 8.52, 4.41], [7.29, 0.87, 10.71], [8.69, 10.03, 7.33], [2.62, 6.23, 1.93]], "In": [[7.13, 5.91, 3.2], [9.32, 5.45, 6.16], [1.58, 9.18, 2.63], [7.67, 8.76, 1.62], [6.36, 9.08, 5.43], [5.2, 3.52, 0.93], [0.19, 4.44, 9.25], [1.73, 0.37, 8.38], [2.67, 1.56, 2.91], [8.47, 3.83, 0.92], [6.0, 0.81, 7.49], [3.13, 6.55, 8.21], [6.8, 3.59, 5.37], [10.42, 1.15, 0.69], [4.35, 0.43, 0.4], [5.29, 6.9, 0.25], [0.6, 7.9, 7.31], [10.26, 3.68, 3.51], [4.12, 3.45, 8.16], [8.59, 6.8, 9.02]], "Mg": [[4.36, 6.92, 4.74], [3.81, 1.81, 5.77], [5.76, 9.06, 9.26], [5.74, 1.03, 3.21], [10.29, 6.81, 1.55]], "O": [[5.72, 3.41, 9.59], [1.52, 5.43, 0.65], [8.8, 4.8, 9.75], [9.29, 2.09, 2.26], [0.44, 4.77, 5.12], [8.65, 10.34, 0.44], [9.74, 4.99, 1.99], [9.58, 8.76, 8.35], [8.17, 1.07, 7.57], [0.03, 9.82, 4.01], [4.09, 10.69, 2.47], [8.43, 4.69, 4.42], [4.07, 7.86, 9.55], [2.25, 0.7, 4.96], [4.84, 10.63, 5.67], [7.43, 10.35, 3.09], [3.07, 3.61, 5.99], [8.38, 2.25, 10.25], [1.5, 3.31, 2.79], [10.33, 6.01, 7.93], [6.8, 4.06, 2.09], [5.5, 2.62, 6.72], [3.2, 7.97, 1.45], [5.73, 9.11, 0.68], [1.23, 0.44, 1.97], [0.5, 2.93, 10.65], [6.04, 1.48, 1.24], [2.23, 4.58, 8.49], [4.2, 5.38, 1.17], [5.84, 7.91, 3.74], [8.44, 9.49, 5.55], [6.98, 6.74, 1.35], [5.64, 5.22, 4.68], [0.11, 0.11, 9.66], [4.36, 2.39, 3.83], [2.08, 6.39, 6.37], [3.0, 8.56, 4.24], [8.83, 7.62, 3.02], [0.25, 3.18, 7.46], [1.51, 7.56, 9.13], [9.88, 1.84, 4.87], [2.08, 9.43, 7.02], [6.54, 7.2, 9.19], [10.6, 0.39, 6.93], [0.99, 7.09, 2.91], [10.46, 7.34, 5.46], [4.95, 7.76, 6.43], [3.34, 2.49, 0.85], [0.74, 8.66, 0.72], [3.39, 1.46, 7.81], [9.16, 7.7, 0.1], [4.8, 5.4, 7.79], [7.77, 6.63, 6.9], [5.9, 0.34, 9.55], [3.01, 5.8, 3.74], [2.88, 10.28, 10.03], [7.06, 1.79, 4.47], [8.29, 3.65, 6.98], [6.77, 9.55, 7.55]], "Zn": [[4.69, 8.86, 2.51], [3.92, 4.2, 4.3], [7.53, 3.47, 8.83]]}}, "density": {"method": "The volume that VASP's r²SCAN+rVV10 gave after the learned potential's quench.", "known_error": "It was 4% from the measured density (root mean square) in 45 oxide glasses and dense films.", "g_per_cm3": 6.11}, "thermal_conductivity": {"method": "Calculated by the harmonic theory of Allen and Feldman, in r²SCAN+rVV10 without spin, by our plane-wave PAW DFT code. That relaxed the cell's atoms again at its volume, to 0.003 eV/Å, and found its force constants by perturbation theory, at 500 eV and Γ. They were interpolated to 4×4×4 wavevectors, with the long-ranged forces of the Born charges. A mode's diffusivity sums its couplings to the others by the heat flux, and we gave that sum's delta function a Gaussian's standard deviation of 1.1 meV, which is four spacings of the lower half of the modes. The modes have Bose–Einstein statistics, and the structure is frozen at every temperature. Anharmonicity, the long free paths of sound waves, any electrons' heat and a film's interfaces are left out.", "known_error": "It usually reads low, and it failed its check on films. For about 55 bulk oxide glasses at room temperature, it gave a median 0.8 of the measured value, and 0.65 to 1.1 for eight in ten. About a quarter of those were measured as diffusivities, which we multiplied by our own heat capacities. For 19 oxide and nitride films the median was 0.8 too, but that range was 0.5 to 1.6, and it predicted the changes between one laboratory's films no better than assuming none. In–Zn and In–Ga–Zn oxides read 0.45 to 0.75, and no oxide of Hf or Zr could be checked. Other temperatures are nearly unchecked, and the cold values can be much lower still, as Si₃N₄'s was at 100 K.", "at_300_k_w_per_m_k": 0.831, "along_x_y_and_z_at_300_k_w_per_m_k": [0.886, 0.834, 0.773], "by_temperature_w_per_m_k": {"100 K": 0.452, "150 K": 0.604, "200 K": 0.709, "250 K": 0.781, "300 K": 0.831, "400 K": 0.892, "500 K": 0.924, "600 K": 0.944}}, "dielectric_response": {"method": "Perturbation theory in r²SCAN+rVV10 by our DFT code, on a shifted 2×2×2 mesh, with the ions' part from the harmonic modes at Γ. One soft mode can dominate that part in a cell.", "known_error": "These weren't themselves checked against measurements. In 356 oxide cells both constants were a median 2% above those of a method in VASP, whose static constant erred by about 25% against measured oxides. That one was 1.6 to 1.8 times too high for five of nine films with much La or Zr, and only 0.4 to 0.6 of the four highest measured constants, those of Nb₂O₅, SrTa₂O₆, LaLuO₃ and a bismuth borate.", "electronic_dielectric_constant": 4.1, "static_dielectric_constant": 15.5, "mean_born_charges_e": {"Ga": 2.93, "In": 3.26, "Mg": 2.11, "O": -2.09, "Zn": 2.13}}, "run_times": ["r²SCAN+rVV10 relaxation, perturbation theory with a field and Allen–Feldman sums in our DFT code (101 atoms): 574 s on 16 vCPUs (AMD EPYC)."]}